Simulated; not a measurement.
{"formula": "Ni3RhGa4", "space_group": "I4/mmm", "property": "electric field gradients and quadrupole couplings", "method": {"name": "r²SCAN", "program": "our DFT code", "known_error": "In our tests on 74 crystals, none a known magnet or with a U, 83 quadrupole couplings lay typically 10% from the measured ones, but small ones can be far off, and in four salts with nearly degenerate d orbitals Fe's Mössbauer splittings were mostly 1.6 to 3 times too large."}, "notes": ["The gradients are for atoms at rest. Vzz is the tensor's principal value of largest size. A coupling is the size of eQVzz/h, for the isotope's tabulated quadrupole moment Q (Stone, IAEA, INDC(NDS)-0833, 2021). A site's number counts its element's sites in the structure's order.", "The gradients are those of the magnetic state, whose order, uneven filling of the orbitals or slight distortion can give a site a gradient or an asymmetry that the structure's symmetry forbids. Where it makes a site's atoms differ, the largest is given. An NQR line leaves out the hyperfine field of that order, which would split it."], "caution": "Some of these results are doubtful; see the notes after them.", "values": {"sites": {"Ni1": {"Vzz_1e21_V_per_m2": 1.86, "asymmetry": 0.0, "isotope": "61Ni", "quadrupole_coupling_size_MHz": 7.28, "highest_NQR_line_MHz": 3.64}, "Ni2": {"Vzz_1e21_V_per_m2": 0.09, "asymmetry": 0.0, "isotope": "61Ni", "quadrupole_coupling_size_MHz": 0.341, "highest_NQR_line_MHz": 0.17}, "Rh": {"Vzz_1e21_V_per_m2": 2.02, "asymmetry": 0.0}, "Ga": {"Vzz_1e21_V_per_m2": 2.86, "asymmetry": 0.08, "Vzz_axis": "at right angles to c", "isotope": "69Ga", "quadrupole_coupling_size_MHz": 11.8, "highest_NQR_line_MHz": 5.92}}}, "structure": {"cell": {"a": 4.002, "c": 12.409}, "sites": [["Ni", "2a", 0, 0, 0], ["Ni", "4e", 0, 0, 0.2554], ["Rh", "2b", 0, 0, 0.5], ["Ga", "8g", 0, 0.5, 0.1297]], "relaxed_in": "r²SCAN", "starting_structure": "a calculated one from the Alexandria database"}, "ground_state": {"method": "r²SCAN", "program": "our DFT code", "energy_above_hull_meV_per_atom": 60, "magnetic_order": "antiferromagnetic", "kind_of_order_is_decided_in_this_method": false}, "notes_on_the_results": {"notes": ["Among the atoms of Ga, Vzz lies along 2 different directions.", "By Löwdin's projections, Ga's p orbital along the axis of Vzz holds 0.78 electrons, and the two across it 0.81 each on average. These counts move charge from anions to cations, so they compare only between sites with like neighbours, and to about 0.03 electron. In our tests an imbalance of under 0.2 electron followed the gradient poorly.", "The gradient at Ni1 and Ni2 is less sure than the known error says. In our repeats of gradients over 0.3 × 10²¹ V/m² that passed our other checks, our DFT code's and VASP's sizes differed by over a quarter at 17 of 48 sites of Ni and 12 of 44 of Ir, against 4% of all others.", "At Ni1, Ni2 and Rh, a coarser mesh of k-points may change the gradient by up to a quarter, or by 0.04 × 10²¹ V/m² where it is small.", "The remaining notes are on the crystal's structure and ground state.", "The magnetic order is undecided, since the lowest states are too close to rank with confidence. Only some starts reach its moments, and DFT often gives such a metal moments that the real one lacks, so this one's may not be real."]}, "run_times": {"this_property": ["Our DFT code, r²SCAN single point with electric field gradients, 2 runs (16 atoms, spin-polarised): 39 s (432 k-points) and 68 s (968 k-points) on 16 vCPUs (Intel Xeon).", "Our DFT code, r²SCAN single point (16 atoms, 432 k-points, spin-polarised): 25 s on 16 vCPUs (AMD EPYC).", "Together these used 35 vCPU-minutes."]}}